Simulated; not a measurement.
{"material": "amorphous As₃₉Ge₁₈Te₂₈Se₁₅", "family": "selector and phase-change alloys", "design": {"base": "As", "second": "Ge", "second_percent": 18, "third": "Te", "third_percent": 28, "fourth": "Se", "fourth_percent": 15}, "nominal_atomic_percent": {"As": 39.0, "Ge": 18.0, "Se": 15.0, "Te": 28.0}, "method": "A learned potential (a NEP) cooled 6 melts of about 100 atoms (starting temperature 1200 K) at 0.7 K/ps, under 0.3 GPa, and another, PET-MAD, annealed them. r²SCAN+rVV10 then relaxed each glass's atoms and volume at 0 K. The melts were cooled under a load, which was chosen to bring six trial glasses near their measured densities. So fast a quench leaves more disorder than a real glass has, and the composition may really crystallise or unmix. VASP then calculated the cells in r²SCAN+rVV10 at one k-point, without spin. A cell counts as relaxed if no force is over 0.15 eV/Å. A learned potential proposes how the ions follow a strain or a field, and directions in which it slides are pinned. That can leave one cell's modulus a fifth too high. The moduli are Voigt's averages, an upper bound. Neighbours are counted within 0.4 Å of the sum of their covalent radii but not across four-membered rings, and their means are over the atoms. The mean bond length averages each kind of bond's median. The formation energy is from the elements' crystals and molecules, whose runs had their own cutoff and k-meshes, with no correction. The electrons' responses are plain r²SCAN's. The spectrum is of independent electrons on a finer mesh, with the empty bands raised by HSE06's shift. Tauc's line is fitted where α is 100,000 to 400,000 per cm. The index is at 1550 nm, from that spectrum alone. The index leaves out the defects' absorption, below the Tauc gap or under 0.25 eV in r²SCAN. A nearly gapless cell's index can be a fifth from the others'.", "check_against_measurements": {"summary": "Against measurements on chalcogenide films and glasses, this method's mean error, and its root-mean-square error in a change, were: density 3% low and 4% (32 cases, and 1 with no value); Young's modulus 14% low and 20% (32 cases); index 7% high and 11% (18 cases); dielectric constant κ 4% high and 24% (8 cases, and 2 with no value); Tauc gap 22% low and 29% (27 cases). Over amorphous materials of all sorts, they were 1% high and 2% for 50 bond lengths, and 1% high and 13% for 53 coordination numbers. Between like materials the Tauc gap did no better than predicting no change. There were too few cases to judge dielectric constant κ. No formation energy or thermal conductivity was compared.", "properties": {"density": {"bar": "met", "least_change_taken_as_resolved": "10%"}, "Young's modulus": {"bar": "missed, with an error in a change of 20%, against a bar of 13% and 44% for predicting no change", "least_change_taken_as_resolved": "22%"}, "refractive index": {"bar": "missed, with an error in a change of 11%, against a bar of 3.5% and 22% for predicting no change", "least_change_taken_as_resolved": "13%"}, "mean bond length": {"bar": "missed, with an error in a change of 2.7% among films, against a bar of 2% and 22% for predicting no change", "least_change_taken_as_resolved": "4%"}, "mean coordination number": {"bar": "missed, with an error in a change of 13% (15% among films), against a bar of 10% and 69% for predicting no change", "least_change_taken_as_resolved": "17%"}}, "failed": {"Tauc gap, between like materials": "an error in a change of 29%, against a bar of 9% and 24% for predicting no change"}}, "remarks": ["Tauc's line is fitted to the cells' mean r²SCAN spectrum of independent electrons, raised by that much, where α is 100,000 to 400,000 cm⁻¹."], "density_g_per_cm3": {"mean": 4.98, "standard_error": 0.04, "cells": 6}, "youngs_modulus_gpa": {"mean": 23.468, "standard_error": 1.041, "cells": 6}, "refractive_index": {"mean": 3.634, "standard_error": 0.073, "cells": 4}, "static_dielectric_constant": {"mean": 15.896, "standard_error": 0.877, "cells": 3}, "tauc_gap_ev": {"mean": 0.906, "standard_error": 0.03, "cells": 4}, "mean_coordination": {"mean": 2.773, "standard_error": 0.009, "cells": 6}, "mean_bond_length_angstrom": {"mean": 2.535, "standard_error": 0.002, "cells": 6}, "formation_energy_ev_per_atom": {"mean": 0.028, "standard_error": 0.002, "cells": 6}, "reuss_lower_bound_on_youngs_modulus_gpa": 21.593, "neighbours": {"As": {"As": {"number": 1.521, "median_distance_angstrom": 2.494}, "Ge": {"number": 0.573, "median_distance_angstrom": 2.487}, "Se": {"number": 0.256, "median_distance_angstrom": 2.414}, "Te": {"number": 0.684, "median_distance_angstrom": 2.645}}, "Ge": {"As": {"number": 1.241, "median_distance_angstrom": 2.487}, "Ge": {"number": 0.148, "median_distance_angstrom": 2.504}, "Se": {"number": 1.074, "median_distance_angstrom": 2.395}, "Te": {"number": 1.417, "median_distance_angstrom": 2.626}}, "Se": {"As": {"number": 0.667, "median_distance_angstrom": 2.414}, "Ge": {"number": 1.289, "median_distance_angstrom": 2.395}, "Te": {"number": 0.033, "median_distance_angstrom": 2.576}}, "Te": {"As": {"number": 0.952, "median_distance_angstrom": 2.645}, "Ge": {"number": 0.911, "median_distance_angstrom": 2.626}, "Te": {"number": 0.238, "median_distance_angstrom": 2.845}}}, "spectrum": {"note": "Near and below the gap it includes the defect states that so fast a quench leaves.", "photon_energy_ev": [0.4, 0.9, 1.4, 1.9, 2.4, 2.9, 3.4, 3.9], "epsilon_2": [0.0, 0.06, 3.691, 8.741, 11.311, 12.171, 12.156, 12.266]}, "notes_on_the_results": {"remarks": ["Cell 1 gave no response to a field. The electrons didn't reach self-consistency.", "HSE06's highest filled and lowest empty levels at Γ, which may be a defect's, lie 1.16, 1.00, 1.04, 1.09 eV apart in the cells. It puts the six levels on each side of the gap 0.37 eV further apart, on average, than r²SCAN does.", "The cells' own indices are 3.615, 3.444, 3.802, 3.665, and those cells' mean density is 4.978 g/cm³."]}, "run_times": ["melt and quench on a learned NEP in LAMMPS, and an anneal on PET-MAD-S 1.6, 6 runs (99 to 101 atoms): 1,169 to 1,225 s each on 4 vCPUs (AMD EPYC).", "r²SCAN+rVV10 relaxation in VASP, 6 runs (99 to 101 atoms): 282 to 986 s each on 16 vCPUs (AMD EPYC, Intel Xeon).", "r²SCAN response to a field in VASP, with no result: 6,230 s on 16 vCPUs (AMD EPYC).", "r²SCAN+rVV10 elastic constants in VASP, 6 runs (99 to 101 atoms): 596 to 1,082 s each on 16 vCPUs (AMD EPYC, Intel Xeon).", "HSE06 levels in VASP, 4 runs (99 to 101 atoms): 172 to 251 s each on 16 vCPUs (AMD EPYC, Intel Xeon).", "r²SCAN optical spectrum in VASP, 4 runs (99 to 101 atoms): 416 to 1,192 s each on 16 vCPUs (AMD EPYC, Intel Xeon).", "r²SCAN response to a field in VASP, 3 runs (99 to 101 atoms): 2,056 to 2,233 s each on 16 vCPUs (AMD EPYC).", "r²SCAN+rVV10 force constants in VASP, 3 runs (99 to 101 atoms): 329 to 714 s each on 16 vCPUs (AMD EPYC, Intel Xeon)."]}